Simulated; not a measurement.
{"material": "amorphous Sb₄₅Te₅₅", "nominal_atomic_percent": {"Sb": 45.0, "Te": 55.0}, "how_its_cells_were_made": "A learned potential (a NEP) cooled 6 melts of about 100 atoms (starting temperature 1200 K) at 0.7 to 6.3 K/ps, under 0.3 GPa, and another, PET-MAD, annealed them. VASP, in r²SCAN+rVV10 without spin, then relaxed each glass's atoms and volume at 0 K. The melts were cooled under a load, which was chosen to bring six trial glasses near their measured densities. So fast a quench leaves more disorder than a real glass has, and the composition may really crystallise or unmix.", "cell": "Number 2 of 6. One cell's values scatter about the glass's.", "atoms_in_the_cell": {"Sb": 46, "Te": 56}, "structure": {"method": "A learned potential's quench, last relaxed in r²SCAN+rVV10 by our DFT code.", "cubic_cell_side_angstrom": 15.322, "positions_angstrom": {"Sb": [[10.22, 14.79, 4.29], [15.26, 12.41, 13.04], [12.42, 11.07, 2.21], [4.84, 7.58, 8.09], [7.79, 4.94, 2.26], [13.74, 6.04, 8.63], [5.08, 7.12, 5.22], [6.88, 0.74, 9.61], [11.98, 3.4, 2.0], [3.57, 4.44, 0.59], [2.91, 13.97, 1.42], [12.03, 4.54, 12.26], [0.51, 11.76, 4.47], [6.9, 10.96, 9.41], [0.64, 14.55, 5.43], [5.7, 13.82, 13.26], [5.43, 6.05, 14.32], [0.79, 2.29, 1.93], [1.01, 10.07, 1.03], [9.07, 9.06, 6.15], [1.72, 4.08, 13.74], [1.69, 6.42, 1.65], [11.25, 7.23, 3.54], [0.07, 13.27, 9.2], [4.98, 1.94, 7.77], [7.25, 12.69, 6.51], [0.7, 7.74, 5.63], [9.34, 4.87, 13.41], [3.65, 4.66, 5.7], [7.5, 12.35, 1.66], [6.91, 2.28, 5.63], [13.1, 15.14, 0.37], [13.98, 1.92, 8.91], [10.9, 14.33, 9.0], [10.13, 3.1, 8.59], [2.26, 3.48, 9.38], [9.16, 8.74, 0.12], [10.11, 12.31, 13.27], [5.08, 10.69, 1.94], [2.94, 9.7, 10.38], [2.0, 6.6, 12.34], [13.18, 10.13, 8.07], [6.31, 2.17, 12.14], [8.9, 0.92, 0.35], [11.5, 8.5, 11.76], [2.77, 0.72, 10.47]], "Te": [[13.02, 12.4, 11.37], [1.95, 6.65, 7.89], [12.5, 3.55, 7.05], [9.61, 2.21, 3.21], [3.68, 11.69, 15.0], [11.5, 1.78, 14.45], [11.18, 5.95, 9.95], [7.63, 11.17, 14.34], [5.48, 9.81, 11.62], [11.25, 1.48, 10.61], [2.97, 8.7, 4.24], [10.01, 12.34, 6.57], [13.01, 6.85, 13.56], [3.55, 8.16, 14.17], [6.62, 10.3, 5.11], [0.14, 12.75, 1.57], [13.61, 1.07, 2.93], [0.55, 0.83, 14.88], [9.41, 0.62, 7.15], [10.54, 13.79, 1.43], [0.87, 2.4, 7.13], [6.43, 7.36, 1.52], [13.27, 14.72, 7.44], [6.5, 4.33, 7.64], [7.84, 8.2, 8.57], [1.27, 5.01, 4.14], [5.21, 3.37, 3.58], [8.94, 6.4, 5.03], [14.12, 8.72, 2.35], [14.21, 8.6, 10.25], [8.04, 4.16, 11.02], [2.55, 0.58, 3.85], [14.98, 4.78, 0.37], [12.1, 7.89, 6.75], [2.39, 13.94, 7.55], [5.47, 13.68, 10.13], [4.18, 10.36, 7.87], [3.72, 0.63, 13.21], [7.37, 14.53, 4.21], [4.26, 5.05, 11.62], [6.98, 3.2, 0.07], [0.1, 0.11, 11.15], [10.36, 6.01, 1.05], [2.21, 12.34, 11.22], [3.94, 12.62, 3.66], [8.18, 0.04, 12.82], [13.06, 5.05, 3.97], [11.61, 10.11, 14.31], [0.53, 10.39, 7.21], [8.72, 7.54, 12.73], [0.1, 9.66, 13.72], [15.1, 4.21, 10.72], [9.56, 11.19, 10.75], [9.86, 10.08, 2.89], [6.07, 14.7, 0.79], [13.02, 11.96, 4.83]]}}, "density": {"method": "The volume that VASP's r²SCAN+rVV10 gave after the learned potential's quench.", "known_error": "It was about 4% under the measured density in 32 chalcogenide glasses and films.", "g_per_cm3": 5.88}, "thermal_conductivity": {"method": "Calculated by the harmonic theory of Allen and Feldman, in r²SCAN+rVV10 without spin, by our plane-wave PAW DFT code. That relaxed the cell's atoms again at its volume, to 0.003 eV/Å, and found its force constants by perturbation theory, at 300 eV and Γ. They were interpolated to 4×4×4 wavevectors. The long-ranged forces of the Born charges are left out in this cell, where the filled and empty levels at that k-point, which may be a defect's, lie within 0.5 eV, and the levels there are smeared by 0.05 eV. A mode's diffusivity sums its couplings to the others by the heat flux, and we gave that sum's delta function a Gaussian's standard deviation of 0.26 meV, which is four spacings of the lower half of the modes. The modes have Bose–Einstein statistics, and the structure is frozen at every temperature. Anharmonicity, the long free paths of sound waves, any electrons' heat and a film's interfaces are left out.", "known_error": "It usually reads low, and it failed its check on changes. For about 35 chalcogenide glasses and films at room temperature, it gave a median of about 0.75 of the measured value, and 0.6 to 1.15 for eight in ten. Most bulk selenides read about 0.7, as did Ge₂Sb₂Te₅, the best-measured film, while one laboratory's films and two Te-rich glasses mostly read high. It followed the changes among bulk Ge–Ga–Se glasses, but among like tellurides it did worse than assuming none. Other temperatures are unchecked, and many such glasses soften or crystallise below 600 K.", "cautions": ["Some of these results are doubtful; see the notes after them."], "at_300_k_w_per_m_k": 0.164, "along_x_y_and_z_at_300_k_w_per_m_k": [0.167, 0.17, 0.154], "by_temperature_w_per_m_k": {"100 K": 0.153, "150 K": 0.159, "200 K": 0.162, "250 K": 0.163, "300 K": 0.164, "400 K": 0.164, "500 K": 0.165, "600 K": 0.165}, "notes_on_the_results": {"cautions": ["In this cell, some interpolated modes away from Γ are imaginary, and are left out."]}}, "notes_on_the_results": {"remarks": ["4 of the 6 melts showed Bragg peaks at first, and ended amorphous only when cooled again, faster."]}, "run_times": ["r²SCAN+rVV10 relaxation, perturbation theory and Allen–Feldman sums in our DFT code (102 atoms): 3,189 s on 16 vCPUs (AMD EPYC)."]}